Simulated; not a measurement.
{"formula": "AlAs", "space_group": "F-43m", "property": "the elastic constants, and the bulk, shear and Young's moduli", "method": {"name": "small strains, starting from the crystal as relaxed in r²SCAN", "program": "VASP 6.6.1", "run_in": "r²SCAN", "as_run": ["VASP strained the relaxed crystal, in r²SCAN."], "in_general": "The cell is strained slightly along each independent direction, its atoms are relaxed, and the elastic constants are read from the stresses, in the ground state's own method and magnetic order. The moduli are Hill's means for a dense polycrystal at 0 K. They say how a perfect crystal gives at first, and nothing of when it yields or breaks. Our DFT code, VASP or ABINIT gives the forces and stresses, and our own scripts fit the constants to them. Outside our DFT code they also relax the atoms, and they correct VASP's stress for its cutoff."}, "notes": ["VASP strained the relaxed crystal, in r²SCAN."], "values": {"bulk_modulus_in_GPa": 76, "shear_modulus_in_GPa": 45, "Young's_modulus_in_GPa": 113}, "structure": {"cell": {"a": 5.676}, "sites": [["Al", "4a", 0, 0, 0], ["As", "4c", 0.25, 0.25, 0.25]], "relaxed_in": "r²SCAN", "starting_structure": "a measured one from the Crystallography Open Database"}, "notes_on_the_results": {"notes": ["Elastic constants in GPa (atoms relaxed under strains of about 1%): C₁₁ = 117, C₁₂ = 55.4, C₄₄ = 58.6.", "A polycrystal, by Hill's mean: bulk modulus 75.9 GPa, shear modulus 45.3 GPa, Young's modulus 113 GPa, Poisson's ratio 0.25."]}, "run_times": {"this_calculation": ["The learned potential PET-OMat, finite-difference Hessian to precondition DFT's relaxation, 2 runs (2 atoms): 9 to 10 s each on 4 vCPUs (AMD EPYC).", "VASP, r²SCAN relaxation in a fixed cell for the elastic constants, 2 runs (2 atoms, 7×7×7 k-mesh, 2 steps): 37 s each on 4 vCPUs (AMD EPYC).", "Together these used 6.2 vCPU-minutes."]}}